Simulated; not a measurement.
{"formula": "Li(O2)4", "space_group": "R-3m", "property": "a calculation that gave no result", "of": {"calculation": "the phonons' Boltzmann equation", "settings": {"functional": "r2SCAN", "temperature": 300, "grain": 100}}, "method": {"name": "the phonons' Boltzmann equation, for the crystal as relaxed in r²SCAN", "program": "dft"}, "notes": ["The remaining notes are on the crystal's structure and ground state.", "r²SCAN can give a metal moments that are too large, or that the real one lacks, and can choose the wrong order."], "caution": "The crystal's structure or ground state is in some doubt; see the notes after the results.", "structure": {"cell": {"a": 5.764, "c": 11.387}, "sites": [["Li", "3a", 0, 0, 0], ["O", "6c", 0, 0, 0.4472], ["O", "18h", 0.1661, 0.8339, 0.7789]], "relaxed_in": "r²SCAN", "starting_structure": "a calculated one from the Materials Project"}, "ground_state": {"method": "r²SCAN", "program": "dft", "energy_above_hull_meV_per_atom": 56, "magnetic_order": "ferrimagnetic", "kind_of_order_is_decided_in_this_method": false}, "notes_on_the_results": {"notes": ["The conductivity isn't settled, since in 6 of the 50 pairs of displaced supercells the electrons settled with other magnetic moments than the crystal's at rest. The supercells have other k-points and another smearing than the ground state, which can change a metal's moments too.", "The remaining notes are on the crystal's structure and ground state.", "The crystal's relaxation began in space group Cm with 9 atoms in the primitive cell, and ended within 0.03 Å of the higher symmetry of space group R-3m.", "The magnetic order is undecided, since the lowest states are too close to rank with confidence.", "The crystal's O₂ or O₃ groups have unpaired electrons, which r²SCAN spreads into a band. The superoxides of K, Rb and Cs are really insulators (Kováčik et al., 2012, arXiv:1206.1423), and this crystal may well be one too."]}, "run_times": {"this_calculation": ["Drawing of randomly displaced supercells: 2 s on 4 vCPUs (AMD EPYC).", "r²SCAN single point, 104 runs (spin-polarised): from 9 s (27 atoms, 50 k-points) to 82 s (45 atoms, 50 k-points) on 16 vCPUs (AMD EPYC), summing to 53 min.", "Together these used 14 vCPU-hours."]}}